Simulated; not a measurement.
{"formula": "Na3Sn2ClF6", "space_group": "R-3c", "property": "point defect", "of": {"defect": "Sb on Sn's site"}, "method": {"name": "HSE06 supercell at one k-point, with the atoms held where r²SCAN left them after a search in PBEsol, and corrected for its size", "program": "VASP 6.6.1, with our DFT code for the band gap and the permittivities, and pydefect 0.10.1 for the correction"}, "notes": ["Charges from +1 to −1 were calculated, in a supercell of 72 atoms whose images lie 9.9 Å apart. There, at one mean-value k-point, away from Γ, VASP relaxed eight defect structures with PBEsol, and then, with r²SCAN, the best at each charge that the defect held. A relaxation stops, often at its first step in the second functional, once it is predicted to gain under 4 meV more in the first or 8 meV in the second, and that gain is counted. One that runs out of steps may have up to 50 meV left. The size correction (after Kumagai and Oba) uses a static permittivity of 6.1 to 13.3 by axis.", "Only the nearest neighbours are listed, so longer bonds may be left out.", "The remaining notes are on the crystal's structure and ground state.", "The gap of a halide in r²SCAN is typically 25 to 35% too narrow, by our tests."], "caution": "Some of these results are doubtful; see the notes after them.", "structure": {"cell": {"a": 5.722, "c": 42.993}, "sites": [["Na", "6b", 0, 0, 0], ["Na", "12c", 0, 0, 0.1844], ["Sn", "12c", 0, 0, 0.1081], ["Cl", "6a", 0, 0, 0.25], ["F", "36f", 0.0434, 0.418, 0.3069]], "relaxed_in": "r²SCAN", "starting_structure": "a calculated one from the Materials Cloud three-dimensional crystals database, as copied in the data set Massive Atomic Diversity"}, "values": {"host_band_gap_eV": 4.23, "stable_charges": [1, 0, -1], "transition_levels": [{"charges": "+1/0", "above_valence_band_eV": 3.11, "below_conduction_band_eV": 1.12}, {"charges": "0/-1", "above_valence_band_eV": 3.32, "below_conduction_band_eV": 0.91}]}, "ground_state": {"method": "r²SCAN", "program": "our DFT code", "energy_above_hull_meV_per_atom": 0, "magnetic_order": "none"}, "notes_on_the_results": {"notes": ["VASP then ran HSE06 on three of the defect's structures and on the perfect cell, with the atoms held. Those are the states that were stable in r²SCAN or might become so, and the hybrid hasn't tested any other charge. The valence-band top is the perfect cell's highest level, moved by r²SCAN's step from its k-point to the true top, and the gap of 4.2 eV is HSE06's by our DFT code. These values leave out spin–orbit coupling, which narrows the ground state's gap by 0.02 eV.", "As the Fermi level rises through the gap, the defect's charge goes from +1 to 0, then −1. (+1/0) lies 3.11 eV above the valence-band top and 1.12 eV below the conduction-band bottom. (0/−1) lies 3.32 eV above the valence-band top and 0.91 eV below the conduction-band bottom.", "Counting from the valence-band top, the study from r²SCAN's energies, in the same gap, has (+1/0) at 3.00 eV; (0/−1) at 3.30 eV.", "At a charge of +1, it has 3 F at 2.01 Å and 1 Cl at 2.88 Å, where Sn had 3 F at 2.08 Å. At a charge of 0, with one unpaired electron and 62% of the atoms' spin on one Sb, it has 3 F at 2.06 to 2.11 Å and 1 Cl at 2.83 Å, where Sn had 3 F at 2.08 Å, and lies 0.3 Å off the site. At a charge of −1, it has 3 F at 2.06 to 2.56 Å and 1 Cl at 2.77 Å, where Sn had 3 F at 2.08 Å, and lies 0.7 Å off the site.", "The charge 0 is stable by only 0.10 eV, which is within this method's error, so it may not be stable at all. In the study in r²SCAN, the last electron at a charge of −1 is bound hardly more deeply, if at all, than one that traps itself in the perfect crystal, which gains 0.79 eV with its self-interaction avoided. So it may belong or pass to the host, and that charge may not be stable. HSE06 often makes so wide a gap too narrow, by a few tenths of an eV or, in the widest, by over 2 eV, so levels may lie further from one edge or both than is given, and one just inside the true gap may be missed."], "on_the_method": {"known_error": "Twenty donors' levels were 0.13 eV from measured ones on average, but the eight deeper than 0.1 eV were 0.3 off and the worst 1.2."}}, "run_times": {"this_property": ["Our DFT code, r²SCAN single point (24 atoms, 32 k-points): 11 s on 4 vCPUs (AMD EPYC).", "Our DFT code, HSE06 single point with band energies (24 atoms, 16 k-points, bands at 2 k-points): 75 s on 16 vCPUs (AMD EPYC).", "Our DFT code, r²SCAN single point with band energies (24 atoms, 50 k-points, bands at 4 k-points): 13 s on 4 vCPUs (AMD EPYC).", "Our DFT code, r²SCAN DFPT Γ-point phonons, permittivity and Born charges with their ground state (24 atoms, 32 k-points, further k-points of its own for the field's response): 70 s on 16 vCPUs (AMD EPYC).", "pydefect, finite-size charge corrections, 9 runs: 2 to 5 s each on 4 vCPUs, summing to 26 s.", "Its runs, timed or not, include those on the perfect crystal, and the semilocal search for the defect's structures."]}}